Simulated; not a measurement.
{"formula": "CaV4O10", "space_group": "Pmm2", "property": "orbital make-up of the electronic states", "method": {"name": "r²SCAN+U (U = 1 eV on V), with Löwdin's projections of the states", "program": "our DFT code", "known_error": "In our tests on eleven compounds of Cr to Ni, VASP's U, which acts on other orbitals than our DFT code's, gave the d states 1 to 9 points more of the valence edge, in one made the lowest empty state another band's, and moved the d states' centre up by up to 0.4 eV and the anion's p down by up to 0.6 in the five where those were compared, while another choice of orbitals often changes a share by 10 to 60% of itself."}, "notes": ["Our DFT code projects the states on free atoms' orbitals, made orthogonal by Löwdin's method, and our own script averages over energy, so counts and shares are approximate.", "A shell's centre is the mean energy of the middle 80% of its filled states, over all its element's atoms, and its marks are the means around their 10% and 90% points. Its count includes its share of the bonds, so a formally empty shell has one too.", "What a shell has below the lowest energy that is counted, as in the 2s bands of N, O and F, is left out, so its count can be short.", "Energies are from the valence-band top, and states are counted down to −12 eV. A shell may have gaps between its marks, so its centre is a mean and needn't be a level. Weight in a distant band can pull a mark far out, and the centre too.", "The U lowers the filled states of the shell that it acts on and raises the empty ones, so these figures depend on its size.", "The shares of the highest filled and the lowest empty state are means over any states that are degenerate with them. Those within 0.3 eV can differ, since a flatter band nearby can outweigh that state.", "The rest of the states lies in shells that aren't named, such as most elements' outer s, or in no orbital, as between the atoms. Most metals' empty p shells aren't projected on, so their neighbours' counts and shares take in part of that weight.", "The empty d shell of Ca is projected on for the shares, and not for the counts.", "The d shell of Ca is wide enough to take in part of the neighbours' states, so its weight in the filled states can be too high.", "The remaining notes are on the crystal's structure and ground state.", "r²SCAN+U can choose the wrong magnetic order, or give one to a crystal that really has none.", "A U can give moments to a compound with one d electron that really has none, as it does the metal SrVO₃, and VO₂, whose ions really pair."], "caution": "The crystal's structure or ground state is in some doubt; see the notes after the results.", "structure": {"cell": {"a": 3.578, "b": 11.289, "c": 4.816}, "sites": [["Ca", "1a", 0, 0, 0], ["V", "2g", 0, 0.3492, 0.2222], ["V", "2h", 0.5, 0.1552, 0.462], ["O", "1b", 0, 0.5, 0.3279], ["O", "1c", 0.5, 0, 0.3097], ["O", "2g", 0, 0.1768, 0.3204], ["O", "2g", 0, 0.3504, 0.8956], ["O", "2h", 0.5, 0.1274, 0.7976], ["O", "2h", 0.5, 0.3217, 0.3344]], "relaxed_in": "r²SCAN+U (U = 1 eV on V)", "starting_structure": "a calculated one from the Alexandria database"}, "values": {"filled_shells": {"V 3d": {"electrons_per_atom": 2.9, "centre_eV": -4.58, "lower_mark_eV": -6.3, "upper_mark_eV": -1.0}, "O 2p": {"electrons_per_atom": 4.8, "centre_eV": -4.17, "lower_mark_eV": -6.1, "upper_mark_eV": -2.6}}, "shares_within_0.3_eV_of_the_valence_band_top_percent": {"V 3d": 74, "O 2p": 24, "Ca 3d": 1, "the rest": 2}, "shares_within_0.3_eV_of_the_conduction_band_bottom_percent": {"V 3d": 90, "O 2p": 9, "the rest": 1}, "shares_of_the_highest_filled_state_percent": {"V 3d": 71, "O 2p": 27, "Ca 3d": 1, "the rest": 1}, "shares_of_the_lowest_empty_state_percent": {"V 3d": 93, "O 2p": 6}}, "ground_state": {"method": "r²SCAN+U", "program": "our DFT code", "energy_above_hull_meV_per_atom": 37, "magnetic_order": "antiferromagnetic"}, "notes_on_the_results": {"notes": ["The remaining notes are on the crystal's structure and ground state.", "Learned potentials relaxed some other structures of this formula and put them higher, and DFT didn't calculate them, so one may still be lower.", "The electrons with a U may settle in several states, and this is the lowest that a search found in this cell."]}, "run_times": {"this_property": ["Our DFT code, r²SCAN+U single point with density of states, 2 runs (30 atoms, 6×6×6 k-mesh, 10×10×10 k-mesh for the density of states, spin-polarised): 8.6 to 9.2 min each on 16 vCPUs (AMD EPYC).", "Of these, the runs added for the analysis of the shells (methods run: r²SCAN+U) used 2.3 vCPU-hours.", "Of these, the runs added for the analysis of the band edges (methods run: r²SCAN+U) used 2.4 vCPU-hours.", "A calculation may also rest on runs that weren't added for it."]}}